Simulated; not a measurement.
{"formula": "Sr(BF4)(PF6)", "space_group": "P-62m", "property": "band gap", "method": {"name": "HSE06, without phonons or spin–orbit coupling, but for the values that name the coupling", "program": "dft"}, "values": {"band_gap_eV": 10.11, "gap_type": "direct", "valence_top_at": "Γ", "conduction_bottom_at": "Γ", "least_direct_gap_eV": 10.11, "band_gap_with_spin_orbit_eV": 10.1}, "structure": {"cell": {"a": 10.005, "c": 5.909}, "sites": [["Sr", "1a", 0, 0, 0], ["Sr", "2d", "1/3", "2/3", 0.5], ["B", "3g", 0.2485, 0, 0.5], ["P", "3f", 0.5589, 0, 0], ["F", "3f", 0.4006, 0, 0], ["F", "3f", 0.7199, 0, 0], ["F", "6i", 0.1685, 0, 0.3064], ["F", "6k", 0.1312, 0.3955, 0.5], ["F", "12l", 0.1329, 0.6268, 0.1942]], "relaxed_in": "r²SCAN", "starting_structure": "a guess, made by putting other elements into another crystal's structure, and relaxing or resizing it with learned potentials"}, "ground_state": {"method": "r²SCAN", "program": "dft", "energy_above_hull_meV_per_atom": 0, "band_gap_eV": 8.64, "magnetic_order": "none"}, "notes_on_the_results": {"notes": ["The gap with spin–orbit coupling is HSE06's, less the 0.01 eV that the coupling takes from the gap in r²SCAN on this structure."], "on_the_method": {"known_error": "In our tests on 19 halides to which it gave over 6 eV, HSE06 was 2 eV narrower than the measured gap on average."}}, "run_times": {"this_property": ["HSE06 single point with band energies (39 atoms, 16 k-points, bands at 3 k-points): 84 s on 16 vCPUs (AMD EPYC).", "r²SCAN+SOC single point with band energies (39 atoms, 36 k-points, with a search for the band edges over many further k-points): 2.0 min on 16 vCPUs (AMD EPYC).", "Together these used 54 vCPU-minutes.", "Of these, the runs added for a study of the band edges with spin–orbit coupling (methods run: r²SCAN+SOC) used 31 vCPU-minutes.", "A calculation may also rest on runs that weren't added for it."]}}